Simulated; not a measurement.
{"formula": "GaN", "space_group": "F-43m", "property": "point defect", "of": {"defect": "Mg on Ga's site"}, "method": {"name": "r²SCAN supercell at one k-point, searched from several starting structures in PBEsol, corrected for its size, and set against HSE06's band edges", "program": "VASP 6.6.1, with our DFT code for the band edges and the permittivity, and pydefect 0.10.1 for the correction", "known_error": "Twenty-four acceptors' levels were 0.26 eV from measured ones on average, and mostly too deep, and localised holes were up to 0.8 eV too deep; formation energies were 0.5 eV off for Schottky and Frenkel pairs, nearly all in halides, and a like calculation of neutral oxygen vacancies was 0.8 eV off."}, "notes": ["Charges from +1 to −1 were calculated, in a supercell of 54 atoms whose images lie 9.5 Å apart. There, at one mean-value k-point, away from Γ, VASP relaxed seven defect structures with PBEsol, and then, with r²SCAN, the best at each charge that the defect held. A relaxation stops, often at its first step in the second functional, once it is predicted to gain under 4 meV more in the first or 8 meV in the second, and that gain is counted. One that runs out of steps may have up to 50 meV left. The size correction (after Kumagai and Oba) uses a static permittivity of 9.9.", "The remaining notes are on the crystal's structure and ground state.", "The gap in r²SCAN is typically 20 to 30% too narrow, by our tests."], "caution": "Some of these results are doubtful; see the notes after them.", "values": {"host_band_gap_eV": 3.0, "stable_charges": [0, -1], "further_charges_may_be_stable": true, "transition_levels": [{"charges": "0/-1", "above_valence_band_eV": 0.41, "below_conduction_band_eV": 2.6}], "formation_energy_with_fermi_level_at_valence_band_top_eV": {"0": 2.15, "-1": 2.56}, "formation_energy_with_fermi_level_in_mid_gap_eV": 1.05, "growth_for_these_energies": {"favours_the_defect": "most", "chemical_potentials_from_elements_at_0_K_eV": {"Mg": -0.85, "Ga": -0.26}, "in_equilibrium_with": ["N₂ gas at 1000 K and 1 bar", "solid Mg₃N₂ from the Materials Project"]}, "unpaired_electrons": {"0": 1, "-1": 0}}, "measured": ["Measured on GaN (2H, P63mc): defect level above the valence band 140 meV (for Mg, 300 K, acceptor, shallowest reported).", "Measured on GaN (P63mc): defect level above the valence band 200 meV, or 0.2 eV (for Mg, acceptor, approximate).", "Measured on GaN (wurtzite, P63mc): defect level above the valence band 0.17 eV (for Mg, acceptor).", "Measured on GaN (P63mc): defect level below the conduction band 0.355 eV (for Mg, trap from generic Mg-related defect, not the shallow acceptor).", "Measured on GaN (P63mc): defect level below the conduction band 0.597 eV (for Mg, trap from generic Mg-related defect, not the shallow acceptor)."], "structure": {"cell": {"a": 4.498}, "sites": [["Ga", "4a", 0, 0, 0], ["N", "4c", 0.25, 0.25, 0.25]], "relaxed_in": "r²SCAN", "starting_structure": "a calculated one from the Open Quantum Materials Database"}, "ground_state": {"method": "r²SCAN", "program": "our DFT code", "energy_above_hull_meV_per_atom": 7, "magnetic_order": "none"}, "repeats": [{"of": "the study of a defect", "report": ["With r²SCAN, our DFT code recomputed the charge states that are stable or nearly so, on VASP's structures, with its own PAW files and elemental energies. The conditions of growth, the permittivity and HSE06's shift of the band edges weren't recomputed. Our DFT code's orbitals weren't examined, so VASP's runs decide which states count, and which of them move with a band edge. VASP's values are in brackets. Counting from the valence-band top, it has (0/−1) at 0.41 eV (0.41 eV). The defect's formation energy in mid-gap is 1.13 eV (1.05 eV), and its emission peaks at 2.03 eV (2.02 eV). The band is 0.47 eV wide (0.47 eV) at 300 K, but that keeps the phonons' energy from VASP's forces. The light is that of the transition that was picked from VASP's levels, and its relaxation is 0.56 eV (0.57 eV).", "VASP finds no donor level, and the states that our DFT code repeated give none.", "The light's figures are only for information in both codes.", "The repeat doesn't remove any doubt that the notes give."], "run_times": {"this_calculation": ["Our DFT code, r²SCAN single point, 3 runs (54 atoms, 1 k-point): from 10 s (charged cell) to 14 s on 4 vCPUs (AMD EPYC), summing to 35 s.", "pydefect, finite-size charge corrections, 2 runs: 2 to 3 s each on 4 vCPUs (Intel Xeon).", "Our DFT code, r²SCAN single point with band energies, 2 runs (2 atoms, 9×9×9 k-mesh): 4 s (bands at 37 k-points) and 4 s (bands at 26 k-points) on 4 vCPUs (AMD EPYC).", "Together these used 3.2 vCPU-minutes."]}}], "notes_on_the_results": {"notes": ["Aligned by the mean electrostatic potential, HSE06's valence-band top lies 0.56 eV below r²SCAN's, and its conduction-band bottom 0.29 eV above r²SCAN's, whose gap is 2.15 eV with the supercell's settings. Unless it is said below, a deep level stays put while those edges move, so its depth changes by that edge's shift.", "At the level (0/−1) the hole is localised on a single N (one with 3 Ga and 1 Mg neighbours), though it is at the point of spreading. Its energy is taken from the orbital that it empties, in the distorted cell with that orbital filled, since r²SCAN would spread it out, and moves with the valence-band top from r²SCAN to HSE06. In our tests holes that spread this far over their neighbours came out 0.2 to 0.3 eV too deep in a cell of the usual size. It isn't known whether the defect can turn positive, since no starting structure put a second hole into the first one's distortion.", "At a charge of −1, it has 4 N at 2.01 Å, where Ga had 4 N at 1.95 Å. At a charge of 0 the defect has the localised hole. 35% of its orbital is on one N, with 24% in all on two more N nearby. The first N's 3 bonds to Ga, of 1.91 Å, lengthen by 0.04 Å, and its bond to Mg, of 2.02 Å, lengthens by 0.17 Å.", "The following capture's numbers are only for information, and aren't settled, since the carrier is loosely trapped, and in GaN such a one's emission came out 0.8 eV too low. At a charge of 0 the defect can capture an electron from the conduction-band bottom, which frees 2.60 eV. The atoms then move, by 1.4 amu^½ Å in mass-weighted distance, and give 0.57 eV to phonons, so the emission peaks at 2.02 eV. Of that relaxation, 0.19 eV is the correction for the cell's size, mostly for the ions' polarisation beyond it. The motion and its forces are only those within the cell. By the forces that set off that motion, the phonons' mean energy is 56 meV, and so the Huang–Rhys factor is 10. That makes the band 0.42 eV wide at half its height in the cold, and 0.47 eV at 300 K. The two states' parabolas cross 1.8 eV up, which is the classical barrier to capture without light. Any error in HSE06's gap passes into these energies.", "With the Fermi level at the valence-band top, the formation energy is 3.95 eV at a charge of +1. By these runs that charge is never stable, and in a larger cell the defect may not keep it.", "N₂ is taken as no richer than at 1000 K and 1 bar, and all else is at 0 K. With the Fermi level less than 0.45 eV below the conduction-band bottom its energy is below zero, so it would form until it had pushed the Fermi level back.", "Only the nearest neighbours are listed, so longer bonds may be left out. HSE06 often makes so wide a gap too narrow, by a few tenths of an eV or, in the widest, by over 2 eV, so levels may lie further from one edge or both than is given, and one just inside the true gap may be missed. The edges' error also passes into the formation energies of charged states, and of those with a shallow or localised carrier.", "The remaining notes are on the crystal's structure and ground state.", "The crystal lies 7 meV per atom above another structure of this formula, one from the Materials Project in space group P6_3mc."]}, "run_times": {"this_property": ["Our DFT code, r²SCAN single point (2 atoms, 7×7×7 k-mesh): 3 s on 4 vCPUs (Intel Xeon 6975P-C).", "Our DFT code, HSE06 single point (2 atoms, 7×7×7 k-mesh): 2 s on 16 vCPUs (AMD EPYC).", "Our DFT code, r²SCAN single point with band energies (2 atoms, 9×9×9 k-mesh, bands at 4 k-points): 5 s on 4 vCPUs (AMD EPYC).", "Our DFT code, r²SCAN DFPT Γ-point phonons, permittivity and Born charges with their ground state (2 atoms, 9×9×9 k-mesh, 9×9×9 k-mesh for the density and further k-points of its own for the field's response): 14 s on 4 vCPUs (Intel Xeon Platinum 8124M).", "pydefect, finite-size charge corrections, 9 runs: 2 s each on 4 vCPUs (AMD EPYC), summing to 18 s.", "Its runs, timed or not, include those on the perfect crystal, and any on an element, but not those behind its hull of competing phases."]}}